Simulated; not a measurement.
{"formula": "Ca5La", "space_group": "P4/mmm", "property": "Bader charges", "method": {"name": "r²SCAN, with Bader's analysis of the density", "program": "our DFT code", "known_error": "In our tests on over 100 crystals, our DFT code's and VASP's mean charges of an element differed by 0.01 e in the median, and by about 0.3 e at most, in perchlorates, where our DFT code's match a calculation with all the electrons."}, "notes": ["Sites are numbered by element in the order of the structure's list, and are given only where an element's atoms differ by 0.05 e or more.", "A Bader charge is not an oxidation state: in a salt it's usually smaller, and in an alloy it also counts how the atoms share the space.", "Our own script averages the atoms' charges, and gives any maximum of the density on a bond between two like atoms of a non-metal or metalloid to those atoms.", "Electrons between the atoms, as in an electride, count as an atom's unless the density has a maximum there.", "The remaining notes are on the crystal's structure and ground state.", "r²SCAN can give a metal moments that are too large, or that the real one lacks, and can choose the wrong order."], "caution": "The crystal's structure or ground state is in some doubt; see the notes after the results.", "values": {"mean_charges_e": {"Ca": 0.33, "La": -1.61}, "charges_of_unlike_sites_e": {"Ca1": 0.26, "Ca2": 0.8, "Ca3": -0.12}, "mean_basin_volumes_Å3": {"Ca": 36.4, "La": 73.0}, "electrons_outside_the_atoms_per_formula_unit": 0.02}, "structure": {"cell": {"a": 3.956, "c": 16.32}, "sites": [["Ca", "1a", 0, 0, 0], ["Ca", "2g", 0, 0, 0.3377], ["Ca", "2h", 0.5, 0.5, 0.1694], ["La", "1d", 0.5, 0.5, 0.5]], "relaxed_in": "r²SCAN", "starting_structure": "a calculated one from the Alexandria database"}, "ground_state": {"method": "r²SCAN", "program": "our DFT code", "energy_above_hull_meV_per_atom": 34, "magnetic_order": "ferromagnetic"}, "notes_on_the_results": {"notes": ["The density has maxima away from the nuclei, whose 0.02 electrons per formula unit belong to no atom.", "The remaining notes are on the crystal's structure and ground state.", "Another structure of this formula, one from Alexandria in space group P-6m2, lies 29 meV per atom below the crystal."]}, "run_times": {"this_property": ["Our DFT code, r²SCAN single point with Bader charges (6 atoms, 512 k-points, spin-polarised): 91 s on 4 vCPUs (Intel Xeon)."]}}